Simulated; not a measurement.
{"formula": "W5B21", "space_group": "P6_3/m", "property": "the elastic constants, and the bulk, shear and Young's moduli", "method": {"name": "small strains, starting from the crystal as relaxed in revPBE+D3", "program": "our DFT code", "run_in": "revPBE+D3", "as_run": ["Our DFT code strained the relaxed crystal, in revPBE+D3."], "by_quantity": ["elastic constant C₁₁, elastic constant C₁₂, elastic constant C₁₃, elastic constant C₃₃, elastic constant C₄₄, elastic constant C₆₆: revPBE+D3; in the model cell's axes, which needn't be the real crystal's"], "in_general": "The cell is strained slightly along each independent direction, its atoms are relaxed, and the elastic constants are read from the stresses, in the ground state's own method and magnetic order. The moduli are Hill's means for a dense polycrystal at 0 K. They say how a perfect crystal gives at first, and nothing of when it yields or breaks. Our DFT code, VASP or ABINIT gives the forces and stresses, and our own scripts fit the constants to them. Outside our DFT code they also relax the atoms, and they correct VASP's stress for its cutoff.", "caveats": ["The compound usually called WB₄ is really about WB₄.₂, with triangles of B in place of a third of the W on one site, at random. This is an ordered model of it. Stoichiometric WB₄, made under high pressure, is calculated apart."]}, "notes": ["Our DFT code strained the relaxed crystal, in revPBE+D3."], "values": {"bulk_modulus_in_GPa": 299, "shear_modulus_in_GPa": 260, "Young's_modulus_in_GPa": 605}, "structure": {"cell": {"a": 8.911, "c": 6.29}, "sites": [["W", "2a", 0, 0, 0.25], ["W", "2c", "1/3", "2/3", 0.25], ["W", "6h", -0.0014, 0.3352, 0.25], ["B", "6h", 0.5473, 0.3358, 0.25], ["B", "12i", 0.1112, 0.223, 0.0019], ["B", "12i", 0.1108, 0.5539, -0.0048], ["B", "12i", 0.2199, 0.4438, -0.0037]], "relaxed_in": "revPBE+D3", "starting_structure": "a guess, made by ordering the partly filled sites of the structure that Lech et al. measured in 2015"}, "notes_on_the_results": {"notes": ["Elastic constants in GPa (atoms relaxed under strains of about 2%, x along a and y in the plane of a and b): C₁₁ = 647, C₁₂ = 112, C₁₃ = 153, C₃₃ = 562, C₄₄ = 281.", "A polycrystal, by Hill's mean: bulk modulus 299 GPa, shear modulus 260 GPa, Young's modulus 605 GPa, Poisson's ratio 0.16."]}, "run_times": {"this_calculation": ["Our DFT code, revPBE+D3 relaxation in a fixed cell for the elastic constants, 4 runs (52 atoms, 704 k-points): from 3.8 min (5 steps) to 11 min (6 steps) on 16 vCPUs, summing to 25 min."]}}